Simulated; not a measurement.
{"formula": "MgAl2O4", "space_group": "Fd-3m", "property": "sound speeds, the Debye temperature, and rough estimates of the thermal conductivity", "method": {"name": "Christoffel's equation for sound, starting from the crystal as relaxed in vdW-DF3-opt2", "program": "VASP 6.6.1", "run_in": "vdW-DF3-opt2", "by_quantity": ["Debye temperature, longitudinal speed of sound, transverse speed of sound: vdW-DF3-opt2, from the elastic constants"], "in_general": "The elastic constants, from strained cells in the ground state's own method, give the speeds and the Debye temperature. Cahill's model gives the conductivity of a glass, and Slack's formula a rough one for the crystal, with no scattering calculated and the anharmonicity guessed from Poisson's ratio. In our test on 51 measured crystals, with r²SCAN's elastic constants, Slack's was typically off by a factor of 2.6, either way. The ground state's own program gives the stresses. Our own scripts fit the elastic constants to them, and apply the published formulas."}, "structure": {"origin_choice": 2, "cell": {"a": 8.124}, "sites": [["Mg", "8a", 0.125, 0.125, 0.125], ["Al", "16d", 0.5, 0.5, 0.5], ["O", "32e", 0.2635, 0.2635, 0.2635]], "relaxed_in": "vdW-DF3-opt2", "starting_structure": "a measured one from the Crystallography Open Database"}, "values": {"longitudinal_sound_speed_of_a_polycrystal_in_km/s": 9.56, "shear_sound_speed_of_a_polycrystal_in_km/s": 5.33, "Debye_mean_of_the_sound_speeds_in_km/s": 5.84, "highest_sound_speed_in_any_direction_in_km/s": 10.39, "lowest_sound_speed_in_any_direction_in_km/s": 4.06, "acoustic_impedance_of_a_polycrystal_in_MRayl": 33.7, "Debye_temperature_from_the_elastic_constants_in_K": 819, "least_lattice_thermal_conductivity_at_300_K_by_Cahill's_model_in_W/(m_K)": 1.64, "lattice_thermal_conductivity_at_300_K_by_Slack's_formula_in_W/(m_K)": 16.3}, "notes_on_the_results": {"notes": ["Sound, from the elastic constants by VASP's vdW-DF3-opt2: in a polycrystal 9.56 km/s lengthwise and 5.33 in shear, from a bulk modulus of 188 GPa, a shear modulus of 100 GPa and a density of 3.52 g/cm³. Its acoustic impedance is 33.7 MRayl.", "The three waves' speeds in km/s are 8.68, 6.40 and 6.40 along a. Over all directions they range from 4.06 to 10.39.", "Debye temperature: 819 K, from a mean speed of 5.84 km/s, which is over the single crystal's directions and weights the slowest waves most.", "Cahill's model gives 1.64 W/(m K) at 300 K for the conductivity that its lattice would have as a glass, which is roughly the least that it could have.", "Slack's formula gives 16 W/(m K) at 300 K, for 14 atoms in the primitive cell and a Grüneisen parameter of 1.62, which is only guessed from Poisson's ratio, 0.27. No scattering of phonons was calculated."]}, "run_times": {"this_calculation": ["The learned potential PET-OMat, finite-difference Hessian to precondition DFT's relaxation, 3 runs (14 atoms): 7 to 15 s each on 4 vCPUs, summing to 36 s.", "VASP, vdW-DF3-opt2 relaxation in a fixed cell for the elastic constants, 3 runs (14 atoms, 5×5×5 k-mesh): from 33 s (1 step) to 2.1 min (3 steps) on 16 vCPUs (AMD EPYC), summing to 4.7 min.", "Together these used 77 vCPU-minutes."]}}